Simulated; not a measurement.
{"formula": "BaSe", "space_group": "Fm-3m", "property": "the optical frequencies, with the atoms that move in each", "method": {"name": "lattice dynamics at Γ, starting from the crystal as relaxed in vdW-DF3-opt2", "program": "VASP 6.6.1", "run_in": "vdW-DF3-opt2", "as_run": ["VASP calculated the vibrations at Γ from displacements in vdW-DF3-opt2, for the relaxed crystal."], "in_general": "The harmonic frequencies at the zone centre of the primitive cell are calculated in the ground state's own method and magnetic order, for a metal or an insulator. They leave out the longitudinal shift, anharmonicity and the rest of the zone, so they can't show that a crystal is stable. Against 15 or more crystals' measurements, r²SCAN's and HSE06's highest frequency was typically 2 or 3% off, more if soft. Our DFT code gives the force constants, or VASP the forces on displaced atoms, from which our own scripts take them. The scripts impose the crystal's symmetry and the acoustic sum rule, and find the modes."}, "notes": ["VASP calculated the vibrations at Γ from displacements in vdW-DF3-opt2, for the relaxed crystal."], "structure": {"cell": {"a": 6.585}, "sites": [["Ba", "4a", 0, 0, 0], ["Se", "4b", 0.5, 0.5, 0.5]], "relaxed_in": "vdW-DF3-opt2", "starting_structure": "a measured one from the Crystallography Open Database"}, "values": {"lowest_optical_vibration_at_Γ_in_cm⁻¹": 109, "highest_vibration_at_Γ_without_the_longitudinal_shift_in_cm⁻¹": 109}, "notes_on_the_results": {"notes": ["Optical vibrations at Γ in cm⁻¹: 109 (×3). Its kinetic energy is 63% Se and 37% Ba. In a polar crystal these are the transverse frequencies.", "Each element's frequency in cm⁻¹, if one of its atoms moved in every primitive cell, all in step, with the other atoms held, as a root mean square over sites and directions: Ba 66 and Se 87. The root mean square of all the frequencies at Γ, with the three acoustic ones as zero, is 77 cm⁻¹."]}, "run_times": {"this_calculation": ["VASP, vdW-DF3-opt2 forces in one displaced cell for Γ phonons, 2 runs (2 atoms, 6×6×6 k-mesh): 27 to 30 s each on 16 vCPUs (Intel Xeon)."]}}